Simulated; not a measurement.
{"material": "amorphous Hf₆₆Ta₂₈Ti₆ oxide", "family": "amorphous high-κ oxides", "design": {"base": "Hf", "second": "Ti", "second_percent": 6, "third": "Ta", "third_percent": 28, "fourth": null, "fourth_percent": 0, "nitrogen": 0}, "nominal_atomic_percent": {"Hf": 21.02, "O": 68.15, "Ta": 8.92, "Ti": 1.91}, "method": "One cell of this glass, which learned potentials quenched from the melt and DFT then relaxed. One cell's values scatter about the glass's. Springs kept the hot anions from pairing. So fast a quench leaves more disorder than a real glass has, and the composition may really crystallise or unmix. VASP then calculated the cells in r²SCAN+rVV10 at one k-point, without spin. A cell counts as relaxed if no force is over 0.15 eV/Å. A learned potential proposes how the ions follow a strain or a field, and directions in which it slides are pinned. That can leave one cell's modulus a fifth too high. The moduli are Voigt's averages, an upper bound. Neighbours are counted within 1.32 times the cation's usual distance to its three nearest anions, and their means are over the cations. The mean bond length averages each kind of bond's median. The formation energy is from the elements' crystals and molecules, whose runs had their own cutoff and k-meshes, with no correction. The electrons' responses are plain r²SCAN's. The spectrum is of independent electrons on a finer mesh, with the empty bands raised by HSE06's shift. Tauc's line is fitted where α is 30,000 to 200,000 per cm, and no gap is given where it ends well below the cells' lowest transitions. The index is at 633 nm, from ε∞ in a finite field, with that spectrum's dispersion.", "check_against_measurements": {"summary": "Against measurements on dense films and bulk glasses of oxides and oxynitrides, this method's mean error, and its root-mean-square error in a change, were: density 1% low and 5% (45 cases); Young's modulus 18% low and 21% (29 cases); index 1% high and 3% (34 cases); dielectric constant κ 3% low and 37% (76 cases); Tauc gap 13% low and 23% (31 cases, and 1 with no value). Over amorphous materials of all sorts, they were 1% high and 2% for 50 bond lengths, and 1% high and 13% for 53 coordination numbers. No formation energy or thermal conductivity was compared.", "properties": {"density": {"bar": "met", "least_change_taken_as_resolved": "12%"}, "Young's modulus": {"bar": "missed, with an error in a change of 21% (23% among films), against a bar of 11% and 64% for predicting no change", "least_change_taken_as_resolved": "26%"}, "refractive index": {"bar": "missed, with an error in a change of 4.1% among films, against a bar of 3.5% and 19% for predicting no change", "least_change_taken_as_resolved": "7%"}, "dielectric constant κ": {"bar": "missed, with an error in a change of 37% (45% among films), against a bar of 15% and 90% for predicting no change", "least_change_taken_as_resolved": "57%"}, "Tauc gap": {"bar": "missed, with an error in a change of 23%, against a bar of 9% and 39% for predicting no change", "least_change_taken_as_resolved": "26%"}, "mean bond length": {"bar": "missed, with an error in a change of 2.7% among films, against a bar of 2% and 22% for predicting no change", "least_change_taken_as_resolved": "4%"}, "mean coordination number": {"bar": "missed, with an error in a change of 13% (15% among films), against a bar of 10% and 69% for predicting no change", "least_change_taken_as_resolved": "17%"}}}, "atoms_in_the_cell": {"Hf": 21, "O": 69, "Ta": 10, "Ti": 1}, "density_g_per_cm3": 8.475, "youngs_modulus_gpa": 133.508, "mean_coordination": 6.125, "mean_bond_length_angstrom": 2.064, "formation_energy_ev_per_atom": -3.454, "static_dielectric_constant": 16.175, "refractive_index": 2.077, "tauc_gap_ev": 4.562, "bulk_modulus_gpa": 106.822, "shear_modulus_gpa": 51.679, "electronic_dielectric_constant": 4.172, "hse06_gap_between_levels_at_gamma_ev": 4.523, "failures": [], "structure_from_the_learned_potential": {"cubic_cell_side_angstrom": 11.012, "positions_angstrom": {"Hf": [[1.858, 10.736, 2.673], [3.691, 7.176, 1.952], [3.858, 1.534, 0.923], [6.671, 2.928, 10.358], [6.711, 0.979, 2.624], [2.81, 4.862, 10.582], [7.919, 8.385, 8.482], [10.35, 3.532, 0.369], [1.818, 1.189, 9.742], [7.065, 3.792, 5.14], [2.677, 8.863, 6.153], [0.194, 9.291, 8.235], [4.878, 7.538, 9.528], [5.262, 6.779, 4.998], [6.737, 5.218, 8.128], [4.691, 9.753, 3.596], [8.736, 5.793, 3.041], [6.942, 8.685, 0.836], [4.094, 2.611, 7.177], [5.201, 10.585, 8.847], [10.033, 2.221, 3.742]], "O": [[0.809, 1.015, 3.964], [8.93, 3.882, 4.209], [5.246, 7.816, 3.175], [6.431, 9.208, 9.799], [1.038, 4.875, 0.605], [5.944, 1.618, 0.865], [5.861, 5.152, 6.224], [9.515, 8.645, 6.909], [1.967, 0.731, 0.911], [1.922, 6.726, 2.73], [10.813, 2.859, 2.131], [5.855, 2.456, 6.115], [6.96, 10.142, 7.4], [8.078, 3.989, 6.967], [0.938, 10.468, 9.55], [9.965, 5.452, 10.338], [6.426, 4.228, 0.905], [4.038, 0.457, 2.559], [4.604, 8.81, 5.398], [5.776, 0.354, 4.47], [9.262, 8.022, 3.704], [8.224, 7.616, 10.392], [9.285, 9.888, 9.124], [10.926, 2.154, 5.91], [8.717, 2.112, 10.934], [8.611, 6.387, 8.007], [6.185, 2.888, 3.416], [0.452, 9.419, 2.679], [7.533, 6.894, 1.62], [3.091, 2.927, 10.441], [3.1, 2.16, 5.434], [7.999, 10.42, 5.011], [8.132, 10.396, 0.517], [4.294, 5.599, 3.516], [4.082, 9.035, 8.402], [7.919, 4.281, 9.659], [1.244, 8.144, 5.005], [3.952, 0.529, 10.07], [3.122, 9.113, 2.479], [8.898, 4.745, 1.389], [0.339, 2.357, 10.167], [10.377, 3.877, 8.155], [9.344, 1.3, 8.326], [8.188, 1.772, 5.785], [8.596, 1.214, 2.92], [6.846, 0.968, 9.439], [2.926, 4.252, 7.146], [10.794, 7.569, 9.359], [2.323, 1.549, 7.75], [1.167, 10.374, 6.74], [10.549, 5.947, 3.825], [6.252, 6.01, 10.052], [2.311, 7.175, 0.121], [7.115, 7.624, 5.441], [3.847, 3.165, 2.093], [3.687, 6.0, 8.986], [10.554, 7.267, 1.454], [5.524, 3.484, 8.722], [0.473, 5.932, 6.832], [4.159, 5.446, 0.93], [4.893, 0.6, 7.18], [6.821, 5.393, 3.81], [6.217, 7.281, 7.967], [6.362, 9.991, 2.342], [1.289, 5.504, 9.187], [2.742, 10.564, 4.781], [3.433, 6.791, 6.133], [1.755, 8.009, 7.762], [4.991, 8.096, 0.485]], "Ta": [[9.482, 2.598, 7.094], [8.551, 8.707, 5.26], [10.377, 5.735, 8.352], [0.482, 6.711, 0.013], [0.436, 7.576, 3.395], [1.703, 1.009, 5.743], [8.534, 0.417, 10.051], [5.225, 4.326, 2.412], [6.653, 0.559, 6.102], [2.326, 5.968, 7.464]], "Ti": [[7.904, 5.84, 11.01]]}}, "structure_relaxed_by_dft": {"cubic_cell_side_angstrom": 10.955, "positions_angstrom": {"Hf": [[1.823, 10.661, 2.632], [3.664, 7.138, 1.964], [3.823, 1.537, 0.938], [6.632, 2.899, 10.299], [6.742, 0.972, 2.584], [2.801, 4.852, 10.507], [7.849, 8.345, 8.428], [10.294, 3.497, 0.39], [1.798, 1.144, 9.703], [7.063, 3.786, 5.08], [2.77, 8.86, 6.228], [0.189, 9.212, 8.202], [4.796, 7.522, 9.478], [5.266, 6.765, 4.986], [6.66, 5.208, 8.073], [4.657, 9.727, 3.6], [8.751, 5.793, 3.015], [6.882, 8.639, 0.831], [4.087, 2.608, 7.113], [5.187, 10.562, 8.779], [10.022, 2.215, 3.743]], "O": [[0.772, 0.922, 3.96], [8.926, 3.895, 4.177], [5.226, 7.793, 3.173], [6.339, 9.14, 9.742], [1.036, 4.815, 0.577], [5.897, 1.612, 0.864], [5.813, 5.108, 6.171], [9.489, 8.614, 6.881], [1.937, 0.705, 0.883], [1.87, 6.624, 2.662], [10.831, 2.859, 2.144], [5.881, 2.448, 6.097], [6.94, 10.086, 7.347], [8.039, 3.997, 6.922], [0.953, 10.348, 9.541], [9.908, 5.403, 10.302], [6.405, 4.234, 0.876], [3.928, 0.438, 2.556], [4.669, 8.795, 5.415], [5.748, 0.404, 4.407], [9.264, 8.043, 3.662], [8.157, 7.582, 10.34], [9.236, 9.83, 9.094], [10.93, 2.189, 5.878], [8.62, 2.157, 10.904], [8.532, 6.372, 7.958], [6.205, 2.872, 3.372], [0.439, 9.306, 2.567], [7.474, 6.863, 1.625], [3.017, 2.903, 10.404], [3.108, 2.161, 5.375], [7.951, 10.389, 4.932], [8.066, 10.357, 0.518], [4.27, 5.584, 3.508], [4.026, 9.023, 8.281], [7.843, 4.291, 9.594], [1.332, 8.141, 4.991], [3.943, 0.536, 10.016], [3.081, 9.037, 2.51], [8.837, 4.679, 1.394], [0.229, 2.199, 10.135], [10.326, 3.837, 8.166], [9.22, 1.298, 8.23], [8.194, 1.799, 5.652], [8.629, 1.214, 2.845], [6.829, 0.937, 9.403], [2.885, 4.215, 7.083], [10.713, 7.514, 9.348], [2.344, 1.527, 7.71], [1.176, 10.323, 6.749], [10.488, 5.955, 3.967], [6.181, 6.023, 9.991], [2.305, 7.126, 0.099], [7.144, 7.55, 5.428], [3.832, 3.15, 2.123], [3.67, 5.956, 8.902], [10.386, 7.046, 1.526], [5.468, 3.457, 8.666], [0.421, 5.891, 6.778], [4.141, 5.412, 0.922], [4.869, 0.591, 7.094], [6.796, 5.383, 3.762], [6.131, 7.254, 7.898], [6.293, 9.957, 2.31], [1.268, 5.483, 9.129], [2.782, 10.507, 4.807], [3.443, 6.779, 6.11], [1.737, 7.929, 7.738], [4.927, 8.069, 0.495]], "Ta": [[9.442, 2.623, 7.031], [8.542, 8.685, 5.224], [10.298, 5.712, 8.32], [0.455, 6.657, 0.065], [0.468, 7.538, 3.438], [1.718, 0.998, 5.723], [8.548, 0.44, 10.016], [5.214, 4.323, 2.4], [6.644, 0.574, 6.034], [2.283, 5.936, 7.393]], "Ti": [[7.833, 5.802, 0.01]]}}, "run_times": ["melt and quench on the learned potential PET-MAD-S 1.6 (with VASP's single points, to correct its pressure), 6 runs (97 to 104 atoms): 7,243 to 13,812 s each on 4 vCPUs (AMD EPYC).", "r²SCAN+rVV10 relaxation in VASP, 6 runs (97 to 104 atoms): 381 to 7,784 s each on 16 vCPUs (AMD EPYC, Intel Xeon).", "r²SCAN response to a field in VASP, 4 runs (97 to 104 atoms): 888 to 3,550 s each on 16 vCPUs (AMD EPYC, Intel Xeon).", "r²SCAN+rVV10 force constants in VASP, 4 runs (97 to 104 atoms): 687 to 1,186 s each on 16 vCPUs (AMD EPYC, Intel Xeon).", "r²SCAN+rVV10 elastic constants in VASP, 6 runs (97 to 104 atoms): 1,198 to 3,466 s each on 16 vCPUs (AMD EPYC, Intel Xeon).", "HSE06 levels in VASP, 4 runs (97 to 104 atoms): 235 to 416 s each on 16 vCPUs (AMD EPYC, Intel Xeon).", "r²SCAN optical spectrum in VASP, 4 runs (97 to 104 atoms): 751 to 966 s each on 16 vCPUs (AMD EPYC)."]}